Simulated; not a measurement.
{"formula": "CaSbS3", "space_group": "Pnma", "property": "optical response and colour of a metal", "method": {"name": "r²SCAN", "program": "dft", "known_error": "In our tests on 21 metals, its reflectance near 633 nm missed the measured one by 4 percentage points in the median, but by 19 to 28 in copper, TiN and AuAl₂, and in an earlier test by 38 in VN."}, "notes": ["The spectrum is that of independent particles, without local fields or spin–orbit coupling. The free electrons' damping isn't calculated, but taken as 0.1 eV. The transitions between bands are smeared by 0.1 eV, and their lifetimes, which would smooth peaks and dips, are left out.", "A reflectance is a flat surface's at normal incidence, and the colour is that of its mirror reflection in daylight. They and ε are means over polarisations. The film is free-standing and has that mean ε, and the sunlight is AM1.5G. The sphere is far smaller than the wavelength, and a value for a range is a mean over photon energy. The dip is the lowest clear local minimum from 390 to 750 nm, and its place is only rough.", "The lowest plasmon is taken as the first energy at which ε₁ rises through zero with an ε₂ under 2, or under 5 if that zero is sharp. The strongest peak of energy loss can lie far higher. Over 8 eV ε₁ often grazes zero, so the plasmon can be many eV wide, and another zero could have counted. Its energy hasn't been tested against measurement."], "values": {"unscreened_plasma_energy_of_free_electrons_eV": 2.39, "least_unscreened_plasma_energy_over_polarisations_eV": 1.47, "polarisation_of_plasmon_and_onset": "along a", "lowest_plasmon_eV": 18.2, "interband_onset_eV": null, "reflectance_percent": {"450 nm": 31, "550 nm": 29, "633 nm": 36, "650 nm": 36}, "permittivity_at_633_nm": {"ε1": 8.5, "ε2": 9.6}, "dip_in_reflectance": {"wavelength_nm": 520, "reflectance_percent": 27}, "interband_ε2": {"0.5 eV": 14, "0.75 eV": 15, "1 eV": 7.6, "1.25 eV": 2.7, "1.5 eV": 3.6, "2 eV": 9.7, "3 eV": 6.6, "5 eV": 11}, "colour_CIELAB": {"L*": 63, "a*": 7, "b*": 1, "C*": 7}, "sunlight_absorbed_by_an_opaque_piece_percent": 66, "daylight_through_a_10_nm_film_percent": 49, "width_of_hyperbolic_range_eV": 0.0, "absorption_of_a_small_sphere_in_water_um2_per_um3": {"400 to 700 nm": 12, "700 to 1350 nm": 6.4}, "mean_interband_ε2_from_800_to_2500_nm": 8.2}, "structure": {"cell": {"a": 7.763, "b": 3.983, "c": 14.211}, "sites": [["Ca", "4c", 0.0858, 0.25, 0.1803], ["Sb", "4c", 0.3311, 0.25, 0.935], ["S", "4c", 0.19, 0.25, 0.779], ["S", "4c", 0.3618, 0.25, 0.4971], ["S", "4c", 0.4608, 0.25, 0.117]], "relaxed_in": "r²SCAN", "starting_structure": "a calculated one from the Alexandria database"}, "ground_state": {"method": "r²SCAN", "program": "dft", "energy_above_hull_meV_per_atom": 104, "magnetic_order": "none"}, "notes_on_the_results": {"notes": ["The free electrons' plasma energy is 2.39 eV (2.8 along a, 2.6 along b and 1.5 along c). The plasmon is given for light polarised along a, where the crystal conducts best. That polarisation's ε₁ first rises through zero at 0.88 eV, but with an ε₂ of 7.5 that is too damped to count as a plasmon. The lowest zero that is sharp, or has little loss, is the plasmon at 18.20 eV. By axis, the lowest plasmons are: none under 8 eV (a zero at 0.88 eV is too damped) along a, 1.22 eV (a zero at 0.55 eV is too damped) along b and none under 8 eV (a zero at 0.34 eV is too damped) along c.", "Up to 8 eV, the mean ε₂ of the transitions between bands has local peaks of 9.7 at 2.0 eV and 12 at 4.8 eV. For light polarised along a, the ε₂ of the transitions between bands is already over 1 at 0.3 eV, the lowest energy that is looked at, so no onset is given. A clear window, in which it stays under 1 just above the plasmon, is looked for only where the plasmon lies under 5 eV.", "At 633 nm, depending on the polarisation, it reflects 40% along a, 33% along b and 35% along c, a contrast of 7 points.", "Between 0.5 and 5 eV, a small sphere of it in water absorbs with its most prominent peak at 1.16 eV, where its cross-section for each volume is 14 μm² per μm³ and ε is −2.7 + 4.4i for the polarisation that absorbs most. By 5 eV that cross-section has risen further, to 38. The sphere's plasmon needs ε₁ near −3.5 and a small ε₂.", "From 5.02 eV to 6.19 eV, ε₁ is negative for one polarisation and positive for another, and that is the widest of several such stretches. But to count as hyperbolic it has to be larger in size than ε₂ in both, and no such range is 0.05 eV wide. Within that stretch it comes nearest at 5.56 eV, where ε is 2.7 + 9.3i along a, 0.08 + 7.9i along b and −2.7 + 11i along c."]}, "run_times": {"this_property": ["r²SCAN single point with independent-particle optics (20 atoms, 128 k-points, 64-point k-mesh for the optics, 232 bands, k·p interpolation between the k-points): 64 s on 16 vCPUs (Intel Xeon)."]}}